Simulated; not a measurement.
{"formula": "IrPt3", "space_group": "P4/nmm", "property": "optical response and colour of a metal", "method": {"name": "r²SCAN", "program": "dft", "known_error": "In our tests on 21 metals, its reflectance near 633 nm missed the measured one by 4 percentage points in the median, but by 19 to 28 in copper, TiN and AuAl₂, and in an earlier test by 38 in VN."}, "notes": ["The spectrum is that of independent particles, without local fields or spin–orbit coupling. The free electrons' damping isn't calculated, but taken as 0.1 eV. The transitions between bands are smeared by 0.1 eV, and their lifetimes, which would smooth peaks and dips, are left out.", "A reflectance is a flat surface's at normal incidence, and the colour is that of its mirror reflection in daylight. They and ε are means over polarisations. The film is free-standing and has that mean ε, and the sunlight is AM1.5G. The sphere is far smaller than the wavelength, and a value for a range is a mean over photon energy.", "The lowest plasmon is taken as the first energy at which ε₁ rises through zero with an ε₂ under 2, or under 5 if that zero is sharp."], "caution": "The crystal's structure or ground state is in some doubt; see the notes after the results.", "structure": {"origin_choice": 2, "cell": {"a": 2.757, "c": 15.803}, "sites": [["Ir", "2c", 0.25, 0.25, 0.0573], ["Pt", "2c", 0.25, 0.25, 0.3098], ["Pt", "2c", 0.25, 0.25, 0.5631], ["Pt", "2c", 0.25, 0.25, 0.8188]], "relaxed_in": "r²SCAN", "starting_structure": "a calculated one from the Alexandria database"}, "values": {"unscreened_plasma_energy_of_free_electrons_eV": 6.82, "least_unscreened_plasma_energy_over_polarisations_eV": 5.88, "polarisation_of_plasmon_and_onset": "across c", "lowest_plasmon_eV": null, "interband_onset_eV": null, "reflectance_percent": {"450 nm": 73, "550 nm": 77, "633 nm": 79, "650 nm": 80}, "permittivity_at_633_nm": {"ε1": -27, "ε2": 24}, "interband_ε2": {"0.5 eV": 239, "0.75 eV": 104, "1 eV": 59, "1.25 eV": 42, "1.5 eV": 33, "2 eV": 23, "3 eV": 13, "5 eV": 4.7}, "plasmonic_quality_−ε1/ε2_at_633_nm": 1.1, "colour_CIELAB": {"L*": 90, "a*": 1, "b*": 3, "C*": 3}, "sunlight_absorbed_by_an_opaque_piece_percent": 19, "daylight_through_a_10_nm_film_percent": 15, "width_of_hyperbolic_range_eV": 0.0, "absorption_of_a_small_sphere_in_water_um2_per_um3": {"400 to 700 nm": 9.4, "700 to 1350 nm": 1.6}, "mean_interband_ε2_from_800_to_2500_nm": 79}, "ground_state": {"method": "r²SCAN", "program": "dft", "energy_above_hull_meV_per_atom": 10, "magnetic_order": "none"}, "notes_on_the_results": {"notes": ["The free electrons' plasma energy is 6.82 eV (7.2 across c and 5.9 along c). The plasmon is given for light polarised across c, where the crystal conducts best. That polarisation's ε₁ first rises through zero at 6.67 eV, but with an ε₂ of 3.3 that is too damped to count as a plasmon. With such a loss a zero counts only if its width is under a fifth of its energy, and this one's width is 3.47 eV. That polarisation has no plasmon up to 24 eV.", "For light polarised across c, the ε₂ of the transitions between bands is already over 1 at 0.3 eV, the lowest energy that is looked at, so no onset is given.", "The absorption of a small sphere of it in water has no strong, clear peak between 0.5 and 5 eV, but rises to 110 μm² per μm³ by 5 eV. The sphere's plasmon needs ε₁ near −3.5 and a small ε₂.", "The remaining notes are on the crystal's structure and ground state.", "Learned potentials relaxed some other structures of this formula and put them higher, and DFT didn't calculate them, so one may still be lower."]}, "run_times": {"this_property": ["r²SCAN single point with independent-particle optics (8 atoms, 484 k-points, 242-point k-mesh for the optics, 154 bands, k·p interpolation between the k-points): 1.9 min on 4 vCPUs (AMD EPYC)."]}}